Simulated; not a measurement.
{"film": "amorphous Ga–Zn oxide (Ga:Zn = 1:5)", "defect": "an oxygen vacancy", "method": "Plane-wave PAW DFT in VASP 6.6.1, with the potentials In_d, Ga_d_GW, Zn, O and H, at 450 eV, in a periodic amorphous cell of about 72 metal atoms, made self-consistent at the one k-point (¼, ¼, ¼). Each run begins with a rough one in PBEsol, which in a charged cell gives a BRMIX warning, as it starts from neutral atoms. Every run is a single point at a structure that r²SCAN relaxed in our DFT code, in a cell that a learned potential had quenched. A defect's structure is a minimum from a search about one site. It needn't be the lowest there, nor its charge the stable one. The cell has one defect for about 100 O, and a uniform background cancels any charge. Its O are matched to the perfect film's by the least movement, which also names any vacant site, and a distance from the defect is from the nearest of that site and its H. r²SCAN and LAK are meta-GGAs, and HSE06 is a screened hybrid. A shift is a core electron's binding energy, as XPS sees it, less its element's mean in the perfect cell. An initial-state shift has no hole, and is that of the depth of r²SCAN's 1s level, for the metals too. A shift with the hole comes from the cost in total energy of taking an electron from one atom's O 1s, In 3d, Ga 2p or Zn 2p shell and out of the cell, while the valence electrons relax, without spin, and the atoms and the other core electrons are held. That cost less the 1s level's depth is set against its mean over eight O, or two atoms of that metal, drawn at random from the perfect cell, and the difference is added to the initial-state shift. A defect's cell is aligned with the perfect one on the levels of the half of the atoms that lie furthest from the defect. The atoms described are any hydroxyl's O, the nearest metal to any H on metal and, where electrons are trapped, the nearby metal or pair of metals whose spheres gain most s electrons in r²SCAN. Beside an H, those must also match the metals that hold the electrons in our DFT code. If that leaves no O or no metal, the most changed one is added, which is that within 4 Å whose 1s level the defect moves most, up or down. In, Ga and Zn count as bonded to O within 2.65, 2.35 and 2.5 Å, and to H within 2.45, 2.2 and 2.25, and H to O within 1.3.", "film's_making": "The film is modelled by 7 cubic, periodic and stoichiometric cells of 150 atoms, with no surface and no hydrogen of their own. A learned potential cooled each from a melt, at 30 K/ps from 1,900 to 700 K, at no pressure. Most compositions were cooled more slowly, but those like this one then tend to crystallise. 1 more of this film's cells was dropped for beginning to crystallise. r²SCAN relaxed the cells to zero pressure, though a cube keeps a shear stress of about 1 GPa, and aged them: it put a vacancy (neutral, and +2) or a proton at each O, or a hydride beside each metal atom, relaxed, undid that and relaxed again, and kept any form that was over 0.04 eV lower with no O–O or metal–metal bond. A wider search can still find lower ones. A sputtered or ALD film isn't made so, and its structure may differ.", "known_errors": "An initial-state shift can have the wrong sign beside a defect: in our first 450 or so defects, r²SCAN's hole added 0.4 to 1.0 eV at a hydroxyl, and took 0.3 to 1.0 eV from a metal with trapped electrons, 0.2 ± 0.1 from a hydride's metal and 0.1 ± 0.2 from an O beside a vacancy. Beside a charged defect that was alone, with no free carriers, the shifts would be roughly 0.2 eV higher for each positive charge and lower for each negative one, which can be 100% of them, and that isn't added. The few drawn atoms leave the zero of the shifts with a hole unsure by about 0.04 eV, or 8% of a shift of 0.5 eV. In five defects' cells, a cutoff of 600 eV or four k-points moved r²SCAN's shifts by at most 0.01 eV, or 2% of their mean size. Between gases, such shifts were within about 5% of those of PySCF with all electrons, though each metal had only two or three gases. No larger cell was tried, and no second code has repeated a film.", "lab_check": "Against hydroxyls' measured O 1s shifts in eight crystalline hydroxides and oxyhydroxides, r²SCAN's were 14% (0.16 eV) off on average, mostly too small, which passes our bar of 25%. LAK's and HSE06's were 12% off. In amorphous InGaZnO₄, ZnGa₂O₄ and ZnAl₂O₄, seven separations of O 1s from a metal's line, less the same in that metal's own oxide, were 92% (0.23 eV) off in r²SCAN, which misses that bar, though the sources themselves scatter by 0.1 to 0.3 eV. The shifts of metal–metal bonds in GaSe and InSe had the right sign and were 33% too small, but are too few for a test. No shift at a vacancy or a hydride was checked.", "series": "XPS shifts: oxygen vacancies in amorphous Ga–Zn oxide (Ga:Zn = 1:5)", "cell": {"name": "cell 2, site 72", "atoms_with_no_defect": "Ga12 Zn60 O78", "side_Å": 12.43, "film's_density_g/cm³": 5.27}, "charge": "+2", "metals_about_the_vacant_site_in_the_perfect_film": "GaZn2", "atoms_within_4_Å_of_the_defect_or_described_below,_by_their_numbers_in_this_cell,_xyz_in_Å": "the vacant site: 0.00 0.00 0.00; O 100: -1.27 -1.28 0.43; Zn 23: -0.65 -1.13 -1.49; Ga 0: -0.14 -1.01 1.76; Zn 66: 2.34 0.97 0.07; O 86: 1.19 2.42 0.39; O 138: 1.42 -1.88 1.67; O 95: -0.44 0.35 2.89; O 122: 0.89 -2.25 -1.74; O 121: -1.07 0.04 -2.96; Zn 41: -1.74 1.62 2.14; Ga 7: -0.29 3.20 -0.30; Zn 59: 2.23 -2.49 -0.52; O 84: -1.93 2.83 0.50; O 93: 3.00 0.61 -1.66; Zn 62: -1.97 -3.05 -0.07; O 73: 3.32 0.44 1.57; O 145: -2.08 -2.53 -1.95; Zn 15: -1.78 1.87 -2.85; O 131: -0.67 3.27 -2.04", "atoms": [{"line": "O 1s of atom 100", "is": "the most changed O within 4 Å", "neighbours_(and_how_many_O_each_metal_has)": "Ga at 1.77 Å (3 O), Zn at 1.96 Å (4 O), Zn at 2.02 Å (4 O)", "from_the_defect_Å": 1.86, "in_the_perfect_film": "Ga at 1.81 Å (4 O), Zn at 1.91 Å (4 O), Zn at 2.01 Å (4 O)", "moved_from_there_Å": 1.44, "initial-state_shift_in_r²SCAN_eV": 0.67, "of_which_the_change_from_the_perfect_film_eV": 0.94, "shift_with_the_hole_eV": {"r²SCAN": 0.7, "LAK": 0.72, "HSE06": 0.78}}, {"line": "Ga 2p of atom 0", "is": "the most changed metal within 4 Å", "neighbours": "O at 1.77, 1.78 and 1.79 Å; nearest metal Zn at 3.07 Å", "from_the_defect_Å": 2.04, "in_the_perfect_film": "O at 1.81, 1.85, 1.86 and 1.86 Å; nearest metal Zn at 3.03 Å", "moved_from_there_Å": 0.21, "initial-state_shift_in_r²SCAN_eV": 1.29, "of_which_the_change_from_the_perfect_film_eV": 1.53, "shift_with_the_hole_eV": {"r²SCAN": 1.2, "LAK": 1.19, "HSE06": 1.39}}], "other_atoms_within_4_Å": {"columns": "the atom (and its neighbours), its distance from the defect in Å, its initial-state shift in r²SCAN, and the change in that from the perfect film, in eV", "rows": ["Zn 23 (4 O) 1.98 0.03 0.45", "Zn 66 (3 O, was 4 O) 2.53 1.00 1.08", "O 86 (GaZn2) 2.72 0.44 0.56", "O 138 (GaZn3) 2.89 0.94 0.59", "O 95 (Ga2Zn) 2.94 1.13 0.93", "O 122 (Zn3, was Zn4) 2.98 -0.19 0.10", "O 121 (Zn4) 3.15 0.10 0.24", "Zn 41 (4 O) 3.20 0.01 0.29", "Ga 7 (4 O) 3.23 0.29 0.16", "Zn 59 (4 O) 3.38 0.63 0.28", "O 84 (Ga2Zn2) 3.46 0.60 0.15", "O 93 (GaZn2) 3.48 0.41 0.56", "Zn 62 (4 O) 3.63 0.00 0.34", "O 73 (GaZn2, was GaZn3) 3.70 0.21 -0.17", "O 145 (Zn5) 3.81 -0.43 -0.07", "Zn 15 (4 O) 3.84 -0.74 -0.03", "O 131 (GaZn2) 3.91 0.06 0.04"]}, "initial-state_shifts_in_r²SCAN_of_the_cell's_77_O": {"mean_change_from_the_perfect_film_of_the_11_within_4_Å_eV": 0.35, "greatest_eV": {"here": 1.13, "at_the_same_sites_in_the_perfect_film": 0.72}, "number_over_+0.8_eV": {"here": 3, "at_the_same_sites_in_the_perfect_film": 0}}, "rough_addition_to_the_shifts_beside_the_defect_if_it_were_alone,_with_no_background_or_free_carriers,_as_a_point_charge_in_the_film's_calculated_static_permittivity_eV": 0.48, "mean_seconds_for_one_hole_on_16_vCPUs,_with_the_last_two_starting_from_r²SCAN's_orbitals": {"the start in PBEsol": 234, "r²SCAN": 256, "LAK": 311, "HSE06": 2288}, "run_times": ["r²SCAN ground state, with core levels and field gradients, in VASP, 2 runs (149 to 150 atoms): 390 to 541 s each on 16 vCPUs (AMD EPYC).", "single points with a core hole in r²SCAN, then LAK, then HSE06, in VASP, 2 runs (149 atoms): 2,986 to 3,196 s each on 16 vCPUs (AMD EPYC).", "LAK ground state, with core levels and field gradients, in VASP (149 atoms): 489 s on 16 vCPUs (AMD EPYC).", "HSE06 ground state, with core levels and field gradients, in VASP (149 atoms): 3,269 s on 16 vCPUs (AMD EPYC)."]}